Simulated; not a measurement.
{"formula": "Rb2USi3O9", "space_group": "P6_3/m", "property": "magnetic ordering temperature, exchange couplings and magnons", "method": {"name": "r²SCAN+U (U = 1 eV on uranium) fit to collinear orders' energies, with a classical Monte Carlo", "program": "The DFT code and UppASD 6.0.2", "known_error": "Our tests had too few crystals with such spins to give its error."}, "notes": ["These values belong to the calculated collinear order, which may well not be the real one, and another order would have others.", "The couplings are from the energies of collinear orders, with the relaxed crystal held. 10 runs were made, in cells of up to 60 atoms. The k-meshes have 12 to 48 points.", "The Curie–Weiss temperature is much rougher than an ordering temperature, and can have the wrong sign where couplings compete.", "With the same couplings, quantum spins S would have mean-field and Curie–Weiss temperatures (S + 1)/S times as large as these classical ones.", "With a U the couplings and magnons may still be too strong. Classical spins order too low, which can hide that in the temperature.", "The remaining notes are on the crystal's structure and ground state.", "The ground state's moments on uranium are the spins alone, without the orbital moments that spin–orbit coupling brings. The real moments on uranium, and their order, may be quite different, or they may vanish.", "In our tests on UO₂, CeO₂ and CeF₃, the gap in r²SCAN+U was about 1 to 3 eV too narrow (against the measured gaps in Chen and Kaltsoyannis, J. Phys. Chem. C 126, 11426, 2022; Lukens et al., Chemical Science, 2023; and Itoh et al., Journal of Luminescence, 2009).", "With spin–orbit coupling a gap in r²SCAN+U is usually too narrow, so it needn't be nearer the real one than the gap without.", "r²SCAN+U can choose the wrong magnetic order, or give one to a crystal that really has none."], "caution": "Some of these results are doubtful; see the notes after them.", "values": {"neel_temperature_K": null}, "structure": {"cell": {"a": 7.224, "c": 10.643}, "sites": [["Rb", "4f", "1/3", "2/3", 0.0573], ["U", "2b", 0, 0, 0], ["Si", "6h", 0.3968, 0.1324, 0.25], ["O", "6h", 0.4917, 0.3926, 0.25], ["O", "12i", 0.0287, 0.7603, 0.6222]], "relaxed_in": "r²SCAN+U (U = 1 eV on uranium)", "starting_structure": "a guess, made by putting other elements into another crystal's structure, and relaxing or resizing it with learned potentials"}, "ground_state": {"method": "r²SCAN+U", "program": "dft", "energy_above_hull_meV_per_atom": 0, "magnetic_order": "antiferromagnetic", "kind_of_order_is_decided_in_this_method": false}, "notes_on_the_results": {"notes": ["Because of the f moments of U, none of the figures below is given as a value.", "They are fitted to E = −Σ J e·e over pairs of unit vectors, so a positive J favours parallel spins. There are 3 couplings, out to 9.0 Å, which take in those of longer bonds. The fit misses the energies by 0.00 meV per spin, where those energies span 0.35 meV per spin. The spins are U 2.0 μB, by the orders' net moments. Spin–orbit coupling is left out, and the functional describes the f moments of U badly, so what follows may be far from the truth.", "The chief couplings in meV, each with the first atom's number of such neighbours and how their spins lie: U–U −0.17 (2 at 5.32 Å, opposed), 0.00 (6 at 7.22 Å, parallel), 0.00 (12 at 8.97 Å, opposed).", "All of one atom's couplings add up to: U +0.29 meV. In such a sum each counts as positive where it favours this order. In the model, parallel spins lie 0.29 meV per spin above this order, with the structure held.", "Cooled in UppASD, the model ends in a spiral or canted state, 0.04 meV per spin below this order. That gain is 19.4% of the cooled state's energy. In that state the U–U pairs at 7.22 Å that are parallel in this order have a mean cosine of −0.50, and the U–U pairs at 8.97 Å that are opposed in this order have a mean cosine of +0.50.", "In a classical Monte Carlo (UppASD) the cooled state orders at 0.40 K, against 1.4 K in mean field. That state isn't the collinear order that was calculated. The Curie–Weiss temperature is −1.1 K for these classical spins.", "The remaining notes are on the crystal's structure and ground state.", "The magnetic order is undecided, since the lowest states are too close to rank with confidence.", "The gap depends on the order: in r²SCAN+U and on the same k-points, another state, with a net moment of 2.0 μB per formula unit, has a gap that is 0.11 eV narrower."]}, "run_times": {"this_property": ["r²SCAN+U single point, 10 runs (spin-polarised): from 15 s (30 atoms, 48 k-points) to 80 s (60 atoms, 12 k-points) on 16 vCPUs, summing to 9.6 min.", "UppASD, classical Heisenberg Monte Carlo temperature scan with the model's ground state (2 spins and 20 couplings per cell, supercells of some thousands of spins): 24 s on 16 vCPUs (AMD EPYC).", "Together these used 2.7 vCPU-hours."]}}